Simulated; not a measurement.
{"formula": "La3Ni2Cu3", "space_group": "Cmcm", "property": "plasma frequency and Fermi velocity", "method": {"name": "r²SCAN", "program": "The DFT code and BoltzTraP2 26.3.1", "known_error": "In our tests on 28 metals, its plasma frequencies missed the measured ones by 13% in the median and were mostly too high, most of all in the magnets Fe and FeSn, at 1.7 and 2.6 times the measured."}, "notes": ["BoltzTraP2 interpolated the bands from 2030 irreducible k-points. The sums over the Fermi surface are at 300 K, without spin–orbit coupling. The plasma frequency is Drude's, unscreened. All electrons are taken to have one mean free path λ, which isn't calculated. Correlations that make electrons heavier are left out."], "structure": {"cell": {"a": 4.041, "b": 10.656, "c": 15.728}, "sites": [["La", "4c", 0, 0.0971, 0.25], ["La", "8f", 0, 0.3669, 0.0894], ["Ni", "8f", 0, 0.3289, 0.6184], ["Cu", "4c", 0, 0.8026, 0.25], ["Cu", "8f", 0, 0.084, 0.0539]], "relaxed_in": "r²SCAN", "starting_structure": "a calculated one from the Alexandria database"}, "values": {"plasma_frequency_eV": 2.71, "rms_fermi_velocity_1e5_m_per_s": 2.97, "resistivity_times_mean_free_path_1e-16_ohm_m2": 21.4, "lowest_plasma_frequency_eV": 2.15, "highest_plasma_frequency_eV": 3.06, "resistivity_times_mean_free_path_along_best_axis_1e-16_ohm_m2": 16.4, "resistivity_times_mean_free_path_along_worst_axis_1e-16_ohm_m2": 32.7}, "ground_state": {"method": "r²SCAN", "program": "dft", "energy_above_hull_meV_per_atom": 7, "magnetic_order": "none"}, "notes_on_the_results": {"notes": ["The plasma frequency is 3.06 eV along a, 2.83 along c and 2.15 along b, with a root mean square of 2.71. On their own k-mesh, these sums have 0.68 states per eV and atom at the Fermi level.", "The resistivity times λ is 16.4 × 10⁻¹⁶ Ω m² along a, 20.5 along c and 32.7 along b, with a harmonic mean of 21.4."]}, "run_times": {"this_property": ["r²SCAN single point with band energies, 13 runs (16 atoms, 160 k-points): from 24 s (bands at 60 k-points) to 1.8 min (bands at 320 k-points) on 16 vCPUs, summing to 14 min.", "BoltzTraP2, band interpolation and Boltzmann transport, 5 runs (16 atoms): from 2 s (10 bands, 60 irreducible k-points) to 21 s (11 bands, 2,030 irreducible k-points) on 4 vCPUs (AMD EPYC), summing to 35 s.", "Together these used 3.7 vCPU-hours."]}}